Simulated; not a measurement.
{"formula": "Ca2Cu4Zn3Al", "space_group": "P-4m2", "property": "electric field gradients and quadrupole couplings", "method": {"name": "r²SCAN", "program": "dft", "known_error": "In our tests on 74 crystals, 83 quadrupole couplings of various elements lay typically 10% from the measured ones, and within 25% four times in five, though small ones can be far off."}, "notes": ["The gradients are for atoms at rest. Vzz is the tensor's principal value of largest size. A coupling is the size of eQVzz/h, for the isotope's tabulated quadrupole moment Q (Stone, IAEA, INDC(NDS)-0833, 2021). A site's number counts its element's sites in the structure's order."], "caution": "Some of these results are doubtful; see the notes after them.", "structure": {"cell": {"a": 4.061, "c": 10.517}, "sites": [["Ca", "2g", 0, 0.5, 0.2473], ["Cu", "1a", 0, 0, 0], ["Cu", "1b", 0.5, 0.5, 0], ["Cu", "2g", 0, 0.5, 0.6382], ["Zn", "1c", 0.5, 0.5, 0.5], ["Zn", "2g", 0, 0.5, 0.8711], ["Al", "1d", 0, 0, 0.5]], "relaxed_in": "r²SCAN", "starting_structure": "a calculated one from the Alexandria database"}, "values": {"sites": {"Ca": {"Vzz_1e21_V_per_m2": 0.94, "asymmetry": 0.09, "isotope": "43Ca", "quadrupole_coupling_size_MHz": 0.923, "highest_NQR_line_MHz": 0.198}, "Cu1": {"Vzz_1e21_V_per_m2": 1.46, "asymmetry": 0.0, "Vzz_axis": "along c", "isotope": "63Cu", "quadrupole_coupling_size_MHz": 7.79, "highest_NQR_line_MHz": 3.89}, "Cu2": {"Vzz_1e21_V_per_m2": 1.34, "asymmetry": 0.0, "Vzz_axis": "along c", "isotope": "63Cu", "quadrupole_coupling_size_MHz": 7.14, "highest_NQR_line_MHz": 3.57}, "Cu3": {"Vzz_1e21_V_per_m2": -0.95, "asymmetry": 0.74, "Vzz_axis": "along c (towards a neighbouring Zn)", "isotope": "63Cu", "quadrupole_coupling_size_MHz": 5.04, "highest_NQR_line_MHz": 2.74}, "Zn1": {"Vzz_1e21_V_per_m2": 0.13, "asymmetry": 0.0, "isotope": "67Zn", "quadrupole_coupling_size_MHz": 0.385, "highest_NQR_line_MHz": 0.115}, "Zn2": {"Vzz_1e21_V_per_m2": -2.68, "asymmetry": 0.07, "isotope": "67Zn", "quadrupole_coupling_size_MHz": 7.91, "highest_NQR_line_MHz": 2.37}, "Al": {"Vzz_1e21_V_per_m2": -1.33, "asymmetry": 0.0, "isotope": "27Al", "quadrupole_coupling_size_MHz": 4.73, "highest_NQR_line_MHz": 1.42}}}, "ground_state": {"method": "r²SCAN", "program": "dft", "energy_above_hull_meV_per_atom": 70, "magnetic_order": "none"}, "notes_on_the_results": {"notes": ["By Löwdin's projections, Cu1's d orbitals hold 9.81 electrons, and dxy + dx²−y² − (dxz + dyz)/2 − dz² is 0.00, with z along the axis of Vzz; Cu2's d orbitals hold 9.81 electrons, and dxy + dx²−y² − (dxz + dyz)/2 − dz² is 0.00, with z along the axis of Vzz; Cu3's d orbitals hold 9.77 electrons, and dxy + dx²−y² − (dxz + dyz)/2 − dz² is 0.00, with z along the axis of Vzz. These counts move charge from anions to cations, so they compare only between sites with like neighbours, and to about 0.03 electron. A positive imbalance makes Vzz more positive, but uneven p orbitals, which aren't counted, often outweigh it.", "At Ca, Zn1, Zn2 and Al, a coarser mesh of k-points may change the gradient by up to a quarter, or by 0.04 × 10²¹ V/m² where it is small."]}, "run_times": {"this_property": ["r²SCAN single point with electric field gradients (10 atoms, 2,250 k-points): 36 s on 16 vCPUs (AMD EPYC).", "r²SCAN single point with electric field gradients (10 atoms, 1,024 k-points): 64 s on 4 vCPUs (Intel Xeon).", "r²SCAN single point (10 atoms, 486 k-points): 56 s on 4 vCPUs (Intel Xeon).", "Together these used 18 vCPU-minutes."]}}